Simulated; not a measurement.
{"formula": "La8GaGe5", "space_group": "I-4", "property": "Bader charges", "method": {"name": "r²SCAN, with Bader's analysis of the density", "program": "our DFT code", "known_error": "In our tests on over 100 crystals, our DFT code's and VASP's mean charges of an element differed by 0.01 e in the median, and by about 0.3 e at most, in perchlorates, where our DFT code's match a calculation with all the electrons."}, "notes": ["A Bader charge is not an oxidation state: in a salt it's usually smaller, and in an alloy it also counts how the atoms share the space.", "Our own script averages the atoms' charges, and gives any maximum of the density on a bond between two like atoms of a non-metal or metalloid to those atoms.", "Electrons between the atoms, as in an electride, count as an atom's unless the density has a maximum there."], "caution": "The crystal's structure or ground state is in some doubt; see the notes after the results.", "structure": {"cell": {"a": 9.385, "c": 9.418}, "sites": [["La", "8g", 0.0666, 0.32, 0.9418], ["La", "8g", 0.0689, 0.1849, 0.3104], ["Ga", "2a", 0, 0, 0], ["Ge", "2c", 0, 0.5, 0.25], ["Ge", "8g", 0.1255, 0.2492, 0.6262]], "relaxed_in": "r²SCAN", "starting_structure": "a calculated one from the Alexandria database"}, "values": {"mean_charges_e": {"La": 1.36, "Ga": -1.63, "Ge": -1.85}, "mean_basin_volumes_Å3": {"La": 25.2, "Ga": 35.1, "Ge": 35.5}}, "ground_state": {"method": "r²SCAN", "program": "our DFT code", "energy_above_hull_meV_per_atom": 28, "magnetic_order": "ferromagnetic", "kind_of_order_is_decided_in_this_method": false}, "notes_on_the_results": {"notes": ["The remaining notes are on the crystal's structure and ground state.", "The magnetic order is undecided, since no order with opposed spins was tried. DFT often gives a metal weak moments that the real one lacks, so this one's may not be real."]}, "run_times": {"this_property": ["Our DFT code, r²SCAN single point with Bader charges (14 atoms, 6×6×6 k-mesh, spin-polarised): 92 s on 16 vCPUs (AMD EPYC)."]}}